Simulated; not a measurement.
{"film": "amorphous In–Ga oxide (In:Ga = 3:1)", "defect": "a proton", "series": "Protons in whole cells of amorphous In–Ga–Zn oxides, from film to film", "method": "Plane-wave PAW DFT in our DFT code, at the one k-point (¼, ¼, ¼) and at the film's own fixed lattice. r²SCAN found the structures, with the middle of a smooth cutoff at 330 eV in the searches and then at 540 eV. HSE06, DD-PBE0 and HISS are single points at those structures, at 510 eV. DD-PBE0 has 1/ε∞ = 0.255 of exact exchange, by the film's calculated ε∞, and HISS is a double range-separated hybrid. An even number of electrons was relaxed without spin, and then tested for a lower magnetic state in r²SCAN, but not in the hybrids. \"HSE06, relaxed\" has each structure converged again in HSE06. The search alone was at the k-point (½, ½, ½). A site is named by the metals about its O in the perfect film. The proton was relaxed from three starts on every O, and from more on the lower ones, with no anneal of the film. The hydride was relaxed in holes throughout the cell, and again about the lowest. A minimum or a hop wasn't kept if its atoms that move over 0.5 Å are 20 or more, and form a chain across the cell, and so join their own images. A glass can relax for good when it's disturbed. So at low or limiting minima the defect was undone and the film relaxed, and any gain of over 0.05 eV was added back there, and at each minimum that is nearer to that film than to the first. That test can miss a gain, so a low site may still owe some of its depth to one. It can also find a gain that a form hadn't taken, which puts that form too high. At −1, H was also searched throughout the cell as a hydroxyl beside two electrons that metals trap, mostly by drawing two metals together as the O between them made way. That search was at (¼, ¼, ¼), and passed over any form whose undoing left the glass itself lower. Each such form has its own correction for images. It had no hops, so how fast it arises is unknown. The table's energies are r²SCAN single points at 540 eV on the search's structures. An O's lowest minimum may also be one that the search for hops came upon, and the low sites were searched hardest. The cell's lowest were relaxed again at 540 eV. A linear fit of ours, of the hybrids' energies to interatomic distances, then picked any further minima of charge +1 that a hybrid might put under the lowest, and up to three of those were converged too. One was passed over if it lay in another relaxed film, or if its own or a neighbour's undoing showed a gain in r²SCAN, or by that fit one of over half its depth in a hybrid. No value is the fit's. A formation energy has the Fermi level at the same method's conduction edge, with the atoms at rest, counts O from ½O₂ and H from ½H₂, and has Kumagai and Oba's correction for a charge's images, as the mean over the cell's converged structures at that charge. The level is the Fermi level at which the lowest forms that were found at the two charges tie, wherever they lie in the cell. It's counted from that edge, so one in the gap is negative. Lengths, charges and harmonic wavenumbers are r²SCAN's. In, Ga and Zn count as bonded to O within 2.65, 2.35 and 2.5 Å, and to H within 2.45, 2.2 and 2.25. A bond to O is broken or made if it passes that by 0.15 Å on both sides.", "film's_making": "The film is modelled by 8 cubic, periodic and stoichiometric cells of 180 atoms, with no surface and no hydrogen of their own. A learned potential cooled each from a melt, at 10 K/ps from 1,900 to 700 K, at no pressure. r²SCAN relaxed the cells to zero pressure, though a cube keeps a shear stress of about 1 GPa, and aged them: it put a vacancy (neutral, and +2) or a proton at each O, or a hydride beside each metal atom, relaxed, undid that and relaxed again, and kept any form that was over 0.04 eV lower with no O–O or metal–metal bond. A wider search can still find lower ones. A sputtered or ALD film isn't made so, and its structure may differ.", "known_errors": "In six cells of different compositions, r²SCAN's search for the proton went on with more starts at every O and about 70% more hops, which lowered the lowest site in one, by 0.06 eV. An anneal by a learned potential, of 32 ps at up to 900 K, then led to a deeper site in two, by 0.12 and 0.18 eV (9 and 15% of the long-range barrier), or in all six, by up to 0.5, if changes that span the cell count. None of those cells was of lowered density. Some of a site's depth in a hybrid may be a gain of the film's that r²SCAN lacks. The remaining tests were of defects at single sites in such films. Forms in five compositions were relaxed again in cells eight times as large, in r²SCAN at the lower cutoff and with no new search. Some bare vacancies then gave their electrons to the band, and fell by 0.4 to 1.5 eV (30% of r²SCAN's gap or more), so the small cell can hold forms that a film wouldn't. They were all three neutral ones whose filled level lay within 0.3 eV of the conduction edge, three of 13 from there to 0.7, and seven of nine at +1 within 0.6, but none of 13 deeper forms. With electrons kept at the defect, 39 levels moved by 0.05 eV (root mean square; 4% of that gap), and 81 formation energies by 0.06, but 20 others, in which more than five atoms move over 0.5 Å, by 0.18 (15%). At the same structures, 16 r²SCAN levels differed in VASP by 0.04 eV, and 40 formation energies by 0.07 (root mean squares; 3 and 5% of the gap). From each method's conduction edge, 29 levels lay on average 0.57 eV higher in r²SCAN than in the RPA with G₀W₀'s edge, and 0.40 higher in HSE06 (19 and 14% of G₀W₀'s gap). DD-PBE0's and HISS's differed from the RPA's by 2 and 5% of it (root mean squares), though their gaps are 17% wider. Those tests were made before the hydroxyl was searched at −1. With about twice the starts its energy stayed within 0.05 eV at 17 of 24 sites, fell at six, by up to 0.3 eV (about 25% of r²SCAN's gap), and rose at one, by 0.4. A site then also starts from the whole cell's other minima, which lowered about one in eight, by a median of 0.3 eV and up to 1.2. Others may be missed by as much. In cells eight times as large, 20 forms with two electrons trapped beside one H were relaxed again too. Five of the nine whose filled level lay over r²SCAN's conduction edge or within 0.3 eV of it gave them to the band, but none of 11 deeper ones. With their electrons kept, their levels moved by 0.05 eV (root mean square; 3% of r²SCAN's gap). With the hydroxyl, 13 r²SCAN levels differed in VASP by 0.02 eV (2% of the gap), and 11 lay on average 0.57 eV over the RPA's, HSE06's 0.36 over, DD-PBE0's 0.04 under and HISS's 0.06 over (19, 12, 1 and 2% of G₀W₀'s gap). The correction for images puts its whole charge at the H, which by a model of two point charges lowers its level by about 0.02 eV.", "lab_check": "We found no measured thermodynamic level or formation energy of this defect in an amorphous film, so those and their trends with composition are unchecked. r²SCAN and HSE06 make H a shallow donor in crystalline ZnO, In₂O₃ and β-Ga₂O₃, as H or muonium is observed to be, while DD-PBE0 and HISS put its (+1/−1) level 0.3 eV under β-Ga₂O₃'s conduction edge. In dense amorphous InGaZnO₄ each method makes the lowest H⁺ stabler than the lowest H⁻ up to the conduction edge, in all eight cells, and in HSE06 no neutral atom was stable at any of 58 sites, as measured carriers and muons imply. A hydroxyl beside two trapped electrons, which was searched after that check, is stabler than the cell's lowest H⁺ at the edge in one of them in DD-PBE0 and HISS, and in none in r²SCAN or HSE06. With no bar set, H⁻'s filled level there (at the 50 or so sites where it stood out from the valence band) was on average 27% shallower in HSE06 than a measured state that grows with H but may be OH's, and 3 to 6% deeper in HISS and DD-PBE0. Five of hydrogen's harmonic wavenumbers in crystalline ZnO and In₂O₃ were 5.3% from measured ones in r²SCAN (root mean square, with the stretches' anharmonicity taken out), which just misses our bar of 5%. HSE06's gap of amorphous InGaZnO₄ is 21% under measured ones, and DD-PBE0's and HISS's are 8 to 9% over.", "cell": {"name": "cell 3", "atoms": "In54 Ga18 O108", "side_Å": 13.35, "film's_density_g/cm³": 6.51, "defects_per_cm³": "4e+20"}, "table_in_r²SCAN": {"columns": "the O and its metals; and at its lowest minimum, H's distances to that O and to the next in Å, the furthest move of an atom of the film in Å, and the energy. Energies are in eV, over the table's lowest.", "rows": ["72 In2Ga 0.976 2.60 0.5 0.49", "73 In3Ga 0.984 2.07 0.4 1.28", "74 In2Ga 0.972 2.41 0.2 0.99", "75 In3Ga 1.000 1.73 1.4 0.90", "76 In3Ga 0.973 2.12 0.6 1.44", "77 In4 0.983 1.82 0.6 0.90", "78 In4 0.999 1.73 0.6 0.59", "79 In4 1.000 1.88 0.3 1.88", "80 In3Ga 0.978 2.04 0.6 0.98", "81 In3 0.967 2.35 0.6 0.80", "82 In4 0.984 1.79 0.6 1.17", "83 In2Ga 0.993 1.76 1.1 0.51", "84 In4 0.991 1.63 0.8 1.26", "85 InGa2 0.978 2.04 1.0 0.48", "86 In4 1.007 1.63 0.6 0.86", "87 In3Ga 0.988 1.67 0.6 0.70", "88 In3Ga 0.976 2.01 0.4 0.86", "89 In4 0.975 2.10 0.4 0.88", "90 InGa2 0.987 1.92 0.8 0.65", "91 In3Ga 1.001 1.68 1.0 0.27", "92 In2Ga 0.982 2.13 0.5 1.03", "93 InGa2 0.976 2.47 0.4 1.11", "94 In2Ga 0.982 1.89 0.3 0.30", "95 In2Ga 0.977 2.01 0.7 1.00", "96 In2Ga 0.994 1.72 0.6 1.19", "97 In3Ga 0.971 2.35 0.5 1.11", "98 In3Ga 0.975 2.15 1.1 1.27", "99 In2Ga 0.983 2.01 0.5 0.59", "100 In2Ga 1.031 1.50 1.0 0.25", "101 In2Ga 1.021 1.54 0.5 0.57", "102 In4 0.985 1.97 0.5 1.36", "103 In4 0.982 2.13 1.6 0.33", "104 In2Ga 0.977 2.44 0.2 0.79", "105 In3Ga 0.995 1.68 1.4 0.26", "106 In3Ga 1.005 1.71 0.6 1.02", "107 In3 1.014 1.58 0.4 0.65", "108 In4 0.979 1.91 0.4 1.01", "109 In4 0.993 1.65 0.6 1.08", "110 In3 0.990 1.80 0.3 0.30", "111 In2Ga 0.973 2.51 0.3 1.13", "112 In4 0.982 1.91 1.6 0.52", "113 In4 0.990 1.73 0.9 1.06", "114 In4 0.981 2.06 0.7 0.57", "115 In2Ga 0.984 2.20 0.2 0.40", "116 InGa2 0.995 1.68 0.6 0.87", "117 In4 0.972 2.04 1.0 0.76", "118 In4 0.972 2.29 0.3 1.25", "119 In4 1.023 1.59 1.3 1.65", "120 In2Ga 0.985 2.00 0.5 0.63", "121 In4 1.033 1.52 0.8 1.29", "122 In3Ga 1.033 1.59 0.7 0.62", "123 In3Ga 0.990 1.75 0.3 1.53", "124 In3 0.988 2.00 1.0 0.73", "125 In2Ga 0.972 2.51 0.3 0.40", "126 In4 0.980 1.97 0.5 1.81", "127 In2Ga2 0.984 2.13 0.5 1.50", "128 In3 0.993 1.72 0.7 0.29", "129 In4 0.977 2.05 0.3 1.44", "130 In3 0.986 2.11 0.6 0.82", "131 In2Ga2 0.990 1.71 0.8 1.18", "132 In3Ga 0.996 1.68 0.3 1.16", "133 In2Ga2 1.012 1.62 0.5 1.47", "134 In4 0.973 2.58 0.4 0.00", "135 In2Ga 0.972 2.41 0.6 0.94", "136 In3 1.006 1.64 1.1 0.07", "137 In3 0.976 2.19 0.5 0.52", "138 In3 0.977 2.04 0.2 0.57", "139 InGa2 0.972 2.18 1.1 0.39", "140 In3 1.043 1.47 0.5 0.71", "141 In2Ga 0.972 2.60 0.2 1.39", "142 InGa2 0.973 2.64 0.2 1.42", "143 In2Ga 0.974 2.27 0.3 1.03", "144 In2Ga 0.993 1.70 1.5 0.96", "145 In3Ga 0.986 2.07 1.3 0.48", "147 In3Ga 0.980 1.75 0.7 0.82", "148 In2Ga 0.984 1.83 1.6 0.41", "149 InGa2 1.045 1.39 1.0 0.36", "150 In2Ga 0.980 2.13 0.4 0.25", "151 In3Ga 0.982 1.98 0.6 1.92", "152 In2Ga 1.040 1.48 0.3 0.31", "153 In3Ga 0.991 1.79 0.7 1.23", "154 In4 1.009 1.58 0.7 1.15", "155 In3 0.979 2.19 0.3 0.79", "156 In4 0.985 1.83 0.5 0.81", "157 In3 0.985 1.82 1.0 0.16", "158 In4 0.975 2.11 0.5 0.91", "159 In3Ga 0.995 1.67 0.5 0.90", "160 In4 0.985 1.77 0.5 0.87", "161 In2Ga 0.967 2.60 1.1 0.81", "162 In3Ga 0.982 1.80 0.3 0.75", "163 In4 1.008 1.71 1.5 0.67", "164 In2Ga 1.022 1.65 0.5 0.95", "165 In4 0.972 2.39 0.3 1.24", "166 In2Ga 0.977 2.01 0.6 0.89", "167 In2Ga 0.989 1.86 0.2 0.71", "168 In3Ga 0.987 1.76 0.3 1.21", "169 In2Ga 1.019 1.57 1.1 0.68", "170 InGa2 0.980 1.99 0.4 0.95", "171 In3Ga 1.009 1.75 0.4 1.23", "172 In3 0.999 1.68 0.4 0.33", "173 In4 1.002 1.67 0.7 1.12", "174 In4 0.972 2.27 0.6 1.41", "175 In3 1.037 1.48 1.4 0.34", "176 In2Ga 0.996 1.86 0.5 0.94", "177 In2Ga 0.974 2.16 0.3 0.61", "178 In3Ga 0.991 1.73 1.6 0.52", "179 In3Ga 1.012 1.61 0.6 1.13"], "mean_eV": 0.86, "standard_deviation_eV": 0.4, "mean_by_metals_eV": {"In3": "0.51 at 14 sites", "In2Ga": "0.73 at 29 sites", "InGa2": "0.78 at 8 sites", "In3Ga": "0.98 at 24 sites", "In4": "1.03 at 29 sites", "In2Ga2": "1.38 at 3 sites"}}, "O_on_which_no_minimum_was_kept": {"In3": 1}, "cell's_gap_eV": {"r²SCAN": 1.28, "HSE06": 2.26, "DD-PBE0": 3.0, "HISS": 3.2, "HSE06, relaxed": 2.31}, "lowest_at_charge_+1": [{"site": "O 134 (In4)", "its_metals_in_the_perfect_film_(and_how_many_O_each_has)": "In at 2.15 Å (5 O), In at 2.25 Å (6 O), In at 2.28 Å (6 O), In at 2.29 Å (6 O)", "hydrogen_is": "a hydroxyl", "hydrogen": [{"nearest_O_Å": 0.973, "next_O_Å": 2.58, "between_those_O_Å": 3.53, "nearest_O's_metals": "In at 2.22 Å (7 O), In at 2.42 Å (6 O), In at 2.46 Å (6 O)", "Bader_charge_e": 0.59}], "H's_wavenumbers_cm⁻¹": [3644, 842, 779], "film's_change": {"furthest_move": "O by 0.41 Å"}, "atoms_within_3.5_Å_xyz": "H 0.00 0.00 0.00; O -0.89 0.30 0.26; O 2.53 -0.24 -0.39; In -1.25 2.30 -0.63; O 0.65 1.52 -2.17; In -2.17 -0.91 -1.40; In -0.39 1.20 2.49; O 0.26 -0.85 2.68; O 1.40 1.96 1.58; O -0.50 -1.72 -2.37; Ga 2.72 1.37 0.53; O -1.93 -2.52 0.13; O 1.05 -3.01 0.14; O -2.02 1.08 -2.25; O -1.10 2.91 1.46; In -2.76 -1.22 1.66", "formation_energy_eV": {"r²SCAN": -1.49, "HSE06": -1.36, "DD-PBE0": -1.05, "HISS": -1.04, "HSE06, relaxed": -1.33}}, {"site": "O 136 (In3)", "its_metals_in_the_perfect_film_(and_how_many_O_each_has)": "In at 2.05 Å (5 O), In at 2.06 Å (5 O), In at 2.08 Å (6 O)", "hydrogen_is": "a hydroxyl", "hydrogen": [{"nearest_O_Å": 1.006, "next_O_Å": 1.64, "between_those_O_Å": 2.63, "nearest_O's_metals": "In at 2.19 Å (6 O), In at 2.21 Å (6 O), In at 2.21 Å (6 O)", "Bader_charge_e": 0.64}], "H's_wavenumbers_cm⁻¹": [2918, 1165, 1020], "film's_change": {"furthest_move": "O by 1.09 Å", "move_over_0.5_Å": "2 O and 1 In", "bonds_broken": "2 In–O and 1 Ga–O", "bonds_made": "3 In–O and 1 Ga–O"}, "atoms_within_3.5_Å_xyz": "H 0.00 0.00 0.00; O 0.71 0.71 0.11; O -1.25 -1.05 0.16; O 1.07 -1.49 -1.82; In 2.41 0.06 -1.13; In -0.19 2.47 1.06; In 1.95 0.21 1.87; In -2.72 0.21 1.02; O 0.44 -1.03 2.73; In -0.52 -2.66 1.28; O 2.89 -1.07 0.56; O -1.63 1.42 2.30; In -1.82 -2.16 -1.51; O -2.62 2.06 -0.02; O -0.20 3.24 -0.98; O 1.55 1.02 -2.93", "formation_energy_eV": {"r²SCAN": -1.43, "HSE06": -1.2, "DD-PBE0": -0.88, "HISS": -0.75, "HSE06, relaxed": -1.16}}], "lowest_H⁻_at_charge_−1,_from_173_starts": [{"hydrogen_is": "H on metal", "hydrogen": [{"nearest_O_Å": 2.465, "its_metals": "Ga at 1.54 Å (3 O)", "Bader_charge_e": -0.37}], "H's_wavenumbers_cm⁻¹": [2047, 641, 592], "film's_change": {"furthest_move": "Ga by 1.13 Å", "move_over_0.5_Å": "1 Ga", "bonds_broken": "1 In–O and 1 Ga–O", "bonds_made": "1 In–O"}, "atoms_within_3.5_Å_xyz": "H 0.00 0.00 0.00; Ga -0.30 -0.83 1.26; O 0.12 -0.97 -2.26; O 1.77 1.76 -0.79; O -1.51 1.99 -1.09; O 0.05 0.45 2.72; O -2.14 -0.67 1.73; O 0.43 -2.53 1.33; Ga 0.23 2.66 -1.37; In 1.78 0.25 -2.43; Ga 2.71 1.20 0.78; O 2.52 -0.34 1.75; O 2.55 -1.39 -1.11; O -2.71 -1.25 -1.20; Ga -1.64 -0.92 -2.62; O -0.14 3.27 0.91; In 2.46 -2.29 0.88", "formation_energy_eV": {"r²SCAN": 1.35, "HSE06": 1.23, "DD-PBE0": 0.9, "HISS": 0.8, "HSE06, relaxed": 1.18}}, {"hydrogen_is": "H on metal", "hydrogen": [{"nearest_O_Å": 2.518, "its_metals": "In at 1.89 Å (5 O), In at 2.05 Å (5 O)", "Bader_charge_e": -0.46}], "H's_wavenumbers_cm⁻¹": [1406, 753, 647], "film's_change": {"furthest_move": "In by 0.69 Å", "move_over_0.5_Å": "1 In", "bonds_broken": "1 In–O", "bonds_made": "1 In–O"}, "atoms_within_3.5_Å_xyz": "H 0.00 0.00 0.00; In -1.42 -1.19 0.38; In 1.31 1.55 -0.24; O 0.42 1.16 -2.20; O 1.64 1.02 1.85; Ga -1.39 0.71 -2.25; O -0.21 -2.00 1.94; O -2.59 -0.10 -1.10; O -0.33 2.81 -0.05; O 2.17 -1.83 0.02; O -0.64 -2.32 -1.51; O -2.42 0.17 1.74; Ga 1.09 -2.75 -1.16; In 0.69 -0.51 3.25; O 3.37 0.78 -0.46", "formation_energy_eV": {"r²SCAN": 1.39, "HSE06": 1.32, "DD-PBE0": 0.99, "HISS": 0.94, "HSE06, relaxed": 1.28}}], "level_(+1/−1)_with_H⁻_alone_at_−1,_from_the_conduction_edge_eV": {"r²SCAN": 1.42, "HSE06": 1.3, "DD-PBE0": 0.97, "HISS": 0.92, "HSE06, relaxed": 1.25}, "methods_agree_on_its_sign": true, "lowest_hydroxyls_beside_two_trapped_electrons_at_charge_−1,_from_379_starts": [{"hydrogen_is": "a hydroxyl", "hydrogen": [{"nearest_O_Å": 1.002, "next_O_Å": 1.62, "between_those_O_Å": 2.61, "nearest_O's_metals": "In at 2.14 Å (5 O), In at 2.21 Å (5 O), In at 2.54 Å (6 O)", "Bader_charge_e": 0.6}], "trapped_electrons": {"of_the_highest_filled_level": "In with 3 O has 30% (and gains 0.87 e), In with 5 O has 9% (and gains 0.20 e)", "closest_of_those_metals": "In–In at 2.77 Å, against 3.09 in the perfect film"}, "H's_wavenumbers_cm⁻¹": [2954, 1261, 1005], "film's_change": {"furthest_move": "O by 1.02 Å", "move_over_0.5_Å": "4 O and 2 In", "bonds_broken": "4 In–O", "bonds_made": "4 In–O"}, "atoms_within_3.5_Å_xyz": "H 0.00 0.00 0.00; O -0.74 0.63 -0.22; O 1.10 -1.17 0.18; In -0.68 -2.24 -0.71; In 0.37 2.18 -1.20; O -0.36 -0.96 -2.34; O -1.70 -1.70 0.96; In -2.13 0.32 1.46; In 2.58 -0.47 -1.19; Ga 1.61 -1.39 1.94; O 1.20 2.48 0.88; In -2.20 -0.10 -2.17; O 1.82 1.24 -2.35; O 0.30 -1.40 3.19", "formation_energy_eV": {"r²SCAN": 0.93, "HSE06": 0.66, "DD-PBE0": 0.34, "HISS": 0.33, "HSE06, relaxed": 0.62}, "notes": ["Here, in r²SCAN, the highest filled level lies over the conduction edge or within 0.3 eV of it, so in a larger cell the band may take its electrons."]}, {"hydrogen_is": "a hydroxyl", "hydrogen": [{"nearest_O_Å": 0.994, "next_O_Å": 1.68, "between_those_O_Å": 2.65, "nearest_O's_metals": "In at 2.12 Å (6 O), In at 2.28 Å (4 O), In at 2.46 Å (5 O)", "Bader_charge_e": 0.63}], "trapped_electrons": {"of_the_highest_filled_level": "In with 4 O has 22% (and gains 0.64 e), In with 5 O has 14% (and gains 0.40 e)", "closest_of_those_metals": "In–In at 2.80 Å, against 3.04 in the perfect film"}, "H's_wavenumbers_cm⁻¹": [3150, 1042, 890], "film's_change": {"furthest_move": "O by 2.49 Å", "move_over_0.5_Å": "3 O and 1 In", "bonds_broken": "3 In–O", "bonds_made": "3 In–O and 1 Ga–O"}, "atoms_within_3.5_Å_xyz": "H 0.00 0.00 0.00; O 0.66 0.74 0.10; O -1.21 -1.13 0.32; O 1.11 -1.62 -1.60; In -0.07 2.41 1.18; In 2.09 -0.03 1.71; In -2.62 0.21 1.09; In 2.66 -0.15 -1.03; In -1.58 -2.21 -1.41; O 0.59 -1.11 2.81; In -0.47 -2.80 1.39; O -1.54 1.38 2.41; O -2.54 2.07 0.05; O 1.68 0.90 -2.79; O 0.06 3.35 -0.72; O -1.38 -0.90 -3.01", "formation_energy_eV": {"r²SCAN": 1.13, "HSE06": 0.95, "DD-PBE0": 0.64, "HISS": 0.74, "HSE06, relaxed": 0.91}, "notes": ["Here, in r²SCAN, the highest filled level lies over the conduction edge or within 0.3 eV of it, so in a larger cell the band may take its electrons.", "The film doesn't go back once this form is undone, but in r²SCAN stays 1.59 eV over where it began, which could hide a gain of its own."]}], "that_level_with_the_lower_of_H⁻_and_a_hydroxyl_beside_two_trapped_electrons_eV": {"r²SCAN": 1.21, "HSE06": 1.01, "DD-PBE0": 0.7, "HISS": 0.68, "HSE06, relaxed": 0.97}, "methods_agree_on_that_one's_sign": true, "note_on_it": "In r²SCAN it rests on a shallow trap, whose electrons the band may take in a larger cell.", "notes": ["In the search, the defect was undone at 43 minima of charge +1, and the film gained under 0.05 eV at each.", "Of the minima that the fit picked, 1 was converged and kept."], "run_times": ["rough r²SCAN relaxations of a search, in our DFT code, 183 runs (180 to 181 atoms): 116 to 2,977 s each on 4 vCPUs (AMD EPYC, Intel Xeon).", "r²SCAN single points at the search's sites, with the search for lower states, in our DFT code, 5 runs (181 atoms): 58 to 108 s each on one H100.", "r²SCAN relaxation and single point, in our DFT code, 14 runs (180 to 181 atoms): 203 to 749 s each on 8 vCPUs (AMD EPYC, Intel Xeon).", "single points in HSE06, DD-PBE0, HISS, with the search for lower states, in our DFT code, 18 runs (181 atoms): 41 to 112 s each on one H100.", "HSE06 relaxation and single point, in our DFT code, 12 runs (181 atoms): 23 to 70 s each on one H100.", "single points in HSE06, DD-PBE0, HISS, with the search for lower states, in our DFT code (180 atoms): 824 s on 16 vCPUs (AMD EPYC).", "HSE06 relaxation and single point, in our DFT code (180 atoms): 433 s on 16 vCPUs (AMD EPYC).", "rough r²SCAN relaxations of a search, in our DFT code (180 atoms): 38 s on 8 vCPUs (AMD EPYC).", "single points in r²SCAN, HSE06, DD-PBE0, HISS, with the search for lower states, in our DFT code (180 atoms): 4,662 s on 32 vCPUs (Intel Xeon).", "single points in HSE06, with the search for lower states, in our DFT code (180 atoms): 46 s on one H100.", "the whole cell's rough r²SCAN force constants, by finite differences, in our DFT code, 12 runs (181 atoms): 160 to 208 s each on one H100.", "r²SCAN saddle search and single point, in our DFT code, 6 runs (181 atoms): 242 to 565 s each on 8 vCPUs (AMD EPYC, Intel Xeon).", "HSE06 saddle search and single point, in our DFT code, 6 runs (181 atoms): 32 to 53 s each on one H100.", "the molecule H₂ in each method, in our DFT code (2 atoms): 44 s on one H200.", "r²SCAN force constants by finite differences, in our DFT code, 11 runs (181 atoms): 408 to 954 s each on 8 vCPUs (AMD EPYC, Intel Xeon)."]}